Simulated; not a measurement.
{"formula": "Tm2CdS4", "space_group": "Fd-3m", "property": "relaxed structure and ground state", "method": {"name": "rVV10", "program": "VASP 6.6.1", "in_general": "The crystal is relaxed with density functional theory in VASP, a plane-wave PAW code, using rVV10, a nonlocal van der Waals functional, with spin. DFT starts from a learned potential's guess (PET-MAD or PET-OMat) where that lies near the starting structure, and from the starting structure too where the guess goes far. A few collinear magnetic orders are tried wherever a moment survives, and the relaxation keeps the starting symmetry unless such an order lowers it. All this is at 0 K, for perfectly ordered crystals, without zero-point energy, spin–orbit coupling or a Hubbard U. VASP gives the energies, forces and stresses, and our own optimiser moves the atoms and the cell, with the stress corrected for the finite cutoff.", "caveats": ["Tm's empty 4f level may really lie below the conduction band, and narrow the gap.", "Holding 4f in the core can leave false steps in formation energy against La and Lu, which keep it in the valence. We haven't measured them in rVV10. A frozen 4f shell overstates the lanthanides' contraction. In our r²SCAN tests against measured cells, insulators' volumes were typically 2% too large with Pr or Nd and 1 to 2% too small with Dy to Tm, against 0.5% too large with Y, La or Lu.", "Our PAW files hold the 4f electrons of Tm in the core, as those of a trivalent ion, so its 4f moments and levels are left out unless a method treats that shell by name."]}, "notes": ["Tm is calculated as trivalent, with its 4f electrons held in the core, so their moment and levels are left out."], "values": {"volume_Å3_per_atom": 25.14, "density_g_per_cm3": 5.46, "formation_energy_eV_per_atom": -1.741, "band_gap_eV": 1.13, "least_direct_gap_eV": 1.13, "magnetic_order_without_4f_moments": "none"}, "structure": {"origin_choice": 2, "cell": {"a": 11.208}, "sites": [["Tm", "16c", 0, 0, 0], ["Cd", "8b", 0.375, 0.375, 0.375], ["S", "32e", 0.2421, 0.2421, 0.2421]], "relaxed_in": "rVV10", "starting_structure": "a calculated one from the Materials Project", "before_relaxation": {"space_group": "Fd-3m", "origin_choice": 2, "cell": {"a": 11.115}, "sites": [["Tm", "16c", 0, 0, 0], ["Cd", "8b", 0.375, 0.375, 0.375], ["S", "32e", 0.242, 0.242, 0.242]]}}, "notes_on_the_results": {"notes": ["Relaxed Tm₂CdS₄: space group Fd-3m, 14 atoms in the primitive cell, 25.14 Å³ per atom, 5.46 g/cm³", "Neighbours: Tm has 6 S at 2.72 Å [TmS₆ octahedron, angles 86 to 94°]. Cd has 4 S at 2.58 Å [CdS₄ tetrahedron]. S has 1 Cd at 2.58 Å and 3 Tm at 2.72 Å. The shortest Tm–Tm distance is 3.96 Å.", "Formation energy: −1.741 eV per atom, from hcp Tm (space group P6_3/mmc), hcp Cd (space group P6_3/mmc) and orthorhombic S₈ (space group Fddd).", "Holding 4f in the core can leave false steps in formation energy against La and Lu, which keep it in the valence. We haven't measured them in rVV10. A frozen 4f shell overstates the lanthanides' contraction. In our r²SCAN tests against measured cells, insulators' volumes were typically 2% too large with Pr or Nd and 1 to 2% too small with Dy to Tm, against 0.5% too large with Y, La or Lu. Tm's empty 4f level may really lie below the conduction band, and narrow the gap.", "Magnetism: no moments survive from a start with parallel spins. Tm's 4f moment is left out, since its 4f electrons are held in the core.", "Band gap (rVV10): 1.13 eV, direct, at Γ."]}, "run_times": {"this_calculation": ["The learned potential PET-OMat, first guess at the structure, which DFT may not use (14 atoms): 7 s on 4 vCPUs (AMD EPYC).", "VASP, rVV10 single point, 2 runs (14 atoms): 49 s (4×4×4 k-mesh) and 69 s (16 k-points, spin-polarised, light settings) on 16 vCPUs (AMD EPYC).", "The learned potential PET-OMat, finite-difference Hessian to precondition DFT's relaxation (14 atoms): 10 s on 4 vCPUs (AMD EPYC).", "VASP, rVV10 relaxation (14 atoms, 16 k-points, 3 steps): 2.2 min on 16 vCPUs (AMD EPYC).", "VASP, rVV10 single point with band energies (14 atoms, 3×3×3 k-mesh, bands at 22 k-points): 1.9 min on 16 vCPUs (AMD EPYC).", "Together these used 98 vCPU-minutes."]}}